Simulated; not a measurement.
{"formula": "SrCaMn(PO4)2", "space_group": "P-1", "property": "magnetic ground state among collinear orders", "method": {"name": "r²SCAN+U (U = 1.7 eV on Mn)", "program": "dft", "known_error": "On oxides and halides with a U in our tests, it told rightly whether a magnet has a net moment or is an antiferromagnet in 158 of 184, missed measured ordered moments by 0.3 μB on average, and gave an order to 10 of 11 that really have none. Its competing phases and elements may have used one too. Put on one zero, their energies agreed within 0.13 meV per atom in nine of ten, but about one magnetic run in fifty ended in another state."}, "notes": ["The moments are spins alone, and a site's is that within a sphere whose radius is about 0.4 of its atom's shortest bond.", "In our tests on oxides of divalent Mn or Ni, the gap in r²SCAN with a U was mostly too narrow, by up to 1.8 eV."], "caution": "Some of these results are doubtful; see the notes after them.", "structure": {"cell": {"a": 5.67, "b": 6.88, "c": 9.527, "alpha": 108.96, "beta": 101.29, "gamma": 98.74}, "sites": [["Sr", "2i", 0.2342, 0.1936, 0.4392], ["Ca", "2i", 0.4863, 0.5765, 0.8349], ["Mn", "2i", 0.1326, 0.8369, 0.0598], ["P", "2i", 0.1192, 0.5881, 0.2851], ["P", "2i", 0.3356, 0.0344, 0.7984], ["O", "2i", 0.0838, 0.427, 0.1194], ["O", "2i", 0.1096, 0.4545, 0.6574], ["O", "2i", 0.1222, 0.9639, 0.8654], ["O", "2i", 0.1682, 0.8094, 0.2779], ["O", "2i", 0.2358, 0.0049, 0.6312], ["O", "2i", 0.3517, 0.5542, 0.3815], ["O", "2i", 0.4653, 0.096, 0.1857], ["O", "2i", 0.4694, 0.2679, 0.9025]], "relaxed_in": "r²SCAN+U (U = 1.7 eV on Mn)", "starting_structure": "a calculated one from the Materials Project"}, "values": {"magnetic_order": "antiferromagnetic", "kind_of_order_is_decided_in_this_method": true, "net_moment_μB_per_formula_unit": 0.0, "site_moments_μB": {"Mn": [4.14, -4.14]}, "list_of_orders": [{"order": "the ground state's order (spins opposed in all of the Mn–Mn pairs at 3.26 Å, all at 4.34 Å, none at 4.94 Å and all at 8.00 Å)", "energy_meV_per_magnetic_atom": -4.2}, {"order": "spins opposed in all of the Mn–Mn pairs at 3.26 Å, all at 4.34 Å, none at 4.94 Å and none at 8.00 Å", "energy_meV_per_magnetic_atom": -4.2}, {"order": "spins opposed in all of the Mn–Mn pairs at 3.26 Å, all at 4.34 Å, all at 4.94 Å and all at 8.00 Å", "energy_meV_per_magnetic_atom": -3.2}, {"order": "spins opposed in all of the Mn–Mn pairs at 3.26 Å, all at 4.34 Å, all at 4.94 Å and none at 8.00 Å", "energy_meV_per_magnetic_atom": -3.2}, {"order": "parallel spins", "energy_meV_per_magnetic_atom": 0}]}, "ground_state": {"method": "r²SCAN+U", "program": "dft", "energy_above_hull_meV_per_atom": 16}, "notes_on_the_results": {"notes": ["By their coarse meshes of k-points, the list's energies can be several meV off.", "Spins are opposed in all of the Mn–Mn pairs at 3.26 Å and in all at 4.34 Å. The spins form (101) layers 1.6 to 2.5 Å apart, two up and two down.", "This is the lowest state found from 16 collinear starts. The list's distances and energies, per Mn, are from rougher runs with fewer k-points, on the structure relaxed from parallel spins. With the full k-points, and relaxed only where that promised a gain, this state lies 4.2 meV per Mn below parallel spins. Relaxing this order promised next to no gain, so its structure is the one to which the parallel start relaxed. The list leaves out further states, from −3.1 up."]}}